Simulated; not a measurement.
{"formula": "InGaAlSb3", "space_group": "Imm2", "property": "spin–orbit splittings at the band edges", "method": {"name": "r²SCAN with spin–orbit coupling", "program": "dft", "known_error": "In our tests on 11 semiconductors with no atom heavier than tellurium, r²SCAN's split-off energies were typically 5% under the measured ones (in Carrier and Wei, arXiv:cond-mat/0403409), while its gaps are usually too narrow, and its spin splittings have had only one test against measurement (Sakano et al., arXiv:1205.3005)."}, "notes": ["The bands, and so the gap, were made self-consistent with spin–orbit coupling, with no atom moved.", "The remaining notes are on the crystal's structure and ground state.", "Without spin–orbit coupling, a narrow gap in r²SCAN+rVV10 of a compound of Sb, Te, Hg or Tl can be too wide as well as too narrow.", "With spin–orbit coupling a gap in r²SCAN+rVV10 is usually too narrow, so it needn't be nearer the real one than the gap without."], "values": {"r²SCAN_gap_without_the_coupling_eV": 0.65, "r²SCAN_gap_with_the_coupling_eV": 0.44, "valence_top_at": "Γ", "conduction_bottom_at": "Γ", "valence_split_off_energy_eV": 0.7, "valence_spin_splitting_meV": 0, "valence_spin_splitting_coefficient_α_eV_Å": "under 0.05", "conduction_spin_splitting_meV": 1, "conduction_spin_splitting_coefficient_α_eV_Å": 0.22}, "structure": {"cell": {"a": 4.417, "b": 4.425, "c": 18.831}, "sites": [["In", "2a", 0, 0, 0], ["Ga", "2a", 0, 0, 0.3306], ["Al", "2a", 0, 0, 0.6705], ["Sb", "2b", 0, 0.5, 0.2509], ["Sb", "2b", 0, 0.5, 0.5911], ["Sb", "2b", 0, 0.5, 0.9095]], "relaxed_in": "r²SCAN+rVV10", "starting_structure": "a calculated one from the Materials Project"}, "ground_state": {"method": "r²SCAN+rVV10", "program": "dft", "energy_above_hull_meV_per_atom": 13, "magnetic_order": "none"}, "notes_on_the_results": {"notes": ["Without the coupling, the valence edge at Γ has three levels within 120 meV. With it, the second pair of levels there lies 71 meV lower than the first, and the third 739 meV lower. That fits one threefold level which the crystal field has split, with a split-off energy of 697 meV, though the levels' orbitals weren't examined.", "Without the coupling, the conduction edge isn't a threefold level that lies clear of the other bands, so it gets no split-off energy.", "Spins at the valence edge: the band's two branches lie within 1 meV of each other. Near Γ they have no splitting that is linear in k, or one with a coefficient under 0.05 eV Å.", "Spins at the conduction edge: the band's two branches lie within 1 meV of each other. Near Γ they part by 2αk, with a linear coefficient α of 0.22 eV Å along [1 0 0] and next to nothing across it. The spins keep mostly to one axis, along [0 1 0]. Their component along it makes up 97% of their squared length, with each direction of k weighted by its splitting squared."]}, "run_times": {"this_property": ["r²SCAN single point, 2 runs (6 atoms): 3 s (48 k-points) and 7 s (200 k-points) on 4 vCPUs (AMD EPYC).", "r²SCAN single point with band energies, 2 runs (6 atoms, 147 k-points): 6 s (bands at 4 k-points) and 15 s (bands at 110 k-points) on 4 vCPUs (AMD EPYC).", "r²SCAN+SOC single point with band energies (6 atoms, 72 k-points, with a search for the band edges): 91 s on 16 vCPUs (Intel Xeon).", "Together these used 26 vCPU-minutes."]}}